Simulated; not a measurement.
{"formula": "YScMg6", "space_group": "P4/mmm", "property": "optical response and colour of a metal", "method": {"name": "r²SCAN", "program": "dft", "known_error": "In our tests on 21 metals, its reflectance near 633 nm missed the measured one by 4 percentage points in the median, but by 19 to 28 in copper, TiN and AuAl₂, and in an earlier test by 38 in VN."}, "notes": ["The spectrum is that of independent particles, without local fields or spin–orbit coupling. The free electrons' damping isn't calculated, but taken as 0.1 eV. The transitions between bands are smeared by 0.1 eV, and their lifetimes, which would smooth peaks and dips, are left out.", "A reflectance is a flat surface's at normal incidence, and the colour is that of its mirror reflection in daylight. They and ε are means over polarisations. The film is free-standing and has that mean ε, and the sunlight is AM1.5G. The sphere is far smaller than the wavelength, and a value for a range is a mean over photon energy. The dip is the lowest clear local minimum from 390 to 750 nm, and its place is only rough.", "The lowest plasmon is taken as the first energy at which ε₁ rises through zero with an ε₂ under 2, or under 5 if that zero is sharp. The strongest peak of energy loss can lie far higher. Over 8 eV ε₁ often grazes zero, so the plasmon can be many eV wide, and another zero could have counted. Its energy hasn't been tested against measurement."], "values": {"unscreened_plasma_energy_of_free_electrons_eV": 4.47, "least_unscreened_plasma_energy_over_polarisations_eV": 4.36, "polarisation_of_plasmon_and_onset": "none, as they are those of the mean ε", "lowest_plasmon_eV": 11.29, "interband_onset_eV": null, "reflectance_percent": {"450 nm": 54, "550 nm": 61, "633 nm": 61, "650 nm": 60}, "permittivity_at_633_nm": {"ε1": -6.5, "ε2": 20}, "dip_in_reflectance": {"wavelength_nm": 430, "reflectance_percent": 54}, "interband_ε2": {"0.5 eV": 13, "0.75 eV": 25, "1 eV": 44, "1.25 eV": 39, "1.5 eV": 23, "2 eV": 19, "3 eV": 12, "5 eV": 3.9}, "plasmonic_quality_−ε1/ε2_at_633_nm": 0.32, "colour_CIELAB": {"L*": 82, "a*": 0, "b*": 5, "C*": 5}, "sunlight_absorbed_by_an_opaque_piece_percent": 38, "daylight_through_a_10_nm_film_percent": 27, "width_of_hyperbolic_range_eV": 0.0, "absorption_of_a_small_sphere_in_water_um2_per_um3": {"400 to 700 nm": 19, "700 to 1350 nm": 4.8}, "mean_interband_ε2_from_800_to_2500_nm": 31}, "structure": {"cell": {"a": 5.086, "c": 7.259}, "sites": [["Y", "1a", 0, 0, 0], ["Sc", "1d", 0.5, 0.5, 0.5], ["Mg", "1b", 0, 0, 0.5], ["Mg", "1c", 0.5, 0.5, 0], ["Mg", "4i", 0, 0.5, 0.2608]], "relaxed_in": "r²SCAN", "starting_structure": "a calculated one from the Open Quantum Materials Database"}, "ground_state": {"method": "r²SCAN", "program": "dft", "energy_above_hull_meV_per_atom": 5, "magnetic_order": "none"}, "notes_on_the_results": {"notes": ["The free electrons' plasma energy is 4.47 eV (4.5 across c and 4.4 along c). The mean ε₁ first rises through zero at 0.70 eV, but with an ε₂ of 27 that is too damped to count as a plasmon. The lowest zero that is sharp, or has little loss, is the plasmon at 11.29 eV.", "Up to 8 eV, the mean ε₂ of the transitions between bands has a local peak of 46 at 1.1 eV. It is already over 1 at 0.3 eV, the lowest energy that is looked at, so no onset is given. A clear window, in which it stays under 1 just above the plasmon, is looked for only where the plasmon lies under 5 eV.", "The absorption of a small sphere of it in water has no strong, clear peak between 0.5 and 5 eV, but rises to 112 μm² per μm³ by 5 eV. The sphere's plasmon needs ε₁ near −3.5 and a small ε₂.", "From 1.07 eV to 1.12 eV, ε₁ is negative for one polarisation and positive for another. But to count as hyperbolic it has to be larger in size than ε₂ in both, and no such range is 0.05 eV wide. Within that stretch it comes nearest at 1.09 eV, where ε is −2.3 + 48i across c and 2.7 + 47i along c."]}, "run_times": {"this_property": ["r²SCAN single point with independent-particle optics (8 atoms, 288 k-points, 144-point k-mesh for the optics, 106 bands, k·p interpolation between the k-points): 42 s on 4 vCPUs (AMD EPYC)."]}}